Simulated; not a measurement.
{"material": "amorphous Ge₃₉Se₃₃S₂₈", "family": "infrared chalcogenide glasses", "design": {"base": "S", "second": "Ge", "second_percent": 39, "third": "Se", "third_percent": 33, "fourth": null, "fourth_percent": 0}, "nominal_atomic_percent": {"Ge": 39.0, "S": 28.0, "Se": 33.0}, "method": "One cell of this glass, which learned potentials quenched from the melt and DFT then relaxed. One cell's values scatter about the glass's. The melts were cooled under a load, which was chosen to bring six trial glasses near their measured densities. So fast a quench leaves more disorder than a real glass has, and the composition may really crystallise or unmix. VASP then calculated the cells in r²SCAN+rVV10 at one k-point, without spin. A cell counts as relaxed if no force is over 0.15 eV/Å. A learned potential proposes how the ions follow a strain or a field, and directions in which it slides are pinned. That can leave one cell's modulus a fifth too high. The moduli are Voigt's averages, an upper bound. Neighbours are counted within 0.4 Å of the sum of their covalent radii but not across four-membered rings, and their means are over the atoms. The mean bond length averages each kind of bond's median. The formation energy is from the elements' crystals and molecules, whose runs had their own cutoff and k-meshes, with no correction. The electrons' responses are plain r²SCAN's. The spectrum is of independent electrons on a finer mesh, with the empty bands raised by HSE06's shift. Tauc's line is fitted where α is 100,000 to 400,000 per cm. The index is at 1550 nm, from that spectrum alone. The index leaves out the defects' absorption, below the Tauc gap or under 0.25 eV in r²SCAN. A nearly gapless cell's index can be a fifth from the others'.", "check_against_measurements": {"summary": "Against measurements on chalcogenide films and glasses, this method's mean error, and its root-mean-square error in a change, were: density 3% low and 4% (32 cases, and 1 with no value); Young's modulus 14% low and 20% (32 cases); index 7% high and 11% (18 cases); dielectric constant κ 4% high and 24% (8 cases, and 2 with no value); Tauc gap 22% low and 29% (27 cases). Over amorphous materials of all sorts, they were 1% high and 2% for 50 bond lengths, and 1% high and 13% for 53 coordination numbers. Between like materials the Tauc gap did no better than predicting no change. There were too few cases to judge dielectric constant κ. No formation energy or thermal conductivity was compared.", "properties": {"density": {"bar": "met", "least_change_taken_as_resolved": "10%"}, "Young's modulus": {"bar": "missed, with an error in a change of 20%, against a bar of 13% and 44% for predicting no change", "least_change_taken_as_resolved": "22%"}, "refractive index": {"bar": "missed, with an error in a change of 11%, against a bar of 3.5% and 22% for predicting no change", "least_change_taken_as_resolved": "13%"}, "mean bond length": {"bar": "missed, with an error in a change of 2.7% among films, against a bar of 2% and 22% for predicting no change", "least_change_taken_as_resolved": "4%"}, "mean coordination number": {"bar": "missed, with an error in a change of 13% (15% among films), against a bar of 10% and 69% for predicting no change", "least_change_taken_as_resolved": "17%"}}, "failed": {"Tauc gap, between like materials": "an error in a change of 29%, against a bar of 9% and 24% for predicting no change"}}, "atoms_in_the_cell": {"Ge": 39, "S": 28, "Se": 33}, "density_g_per_cm3": 3.706, "mean_coordination": 2.72, "mean_bond_length_angstrom": 2.339, "formation_energy_ev_per_atom": -0.21, "failures": ["It gave no elastic constants. They came out unstable, which this method's noise can cause."], "structure_from_the_learned_potential": {"cubic_cell_side_angstrom": 14.019, "positions_angstrom": {"Ge": [[3.709, 7.755, 4.382], [2.744, 8.009, 9.966], [0.958, 11.21, 10.953], [12.453, 6.526, 7.297], [4.374, 10.658, 3.63], [7.584, 11.144, 7.81], [10.754, 2.714, 11.611], [8.333, 9.975, 2.911], [5.63, 2.951, 5.321], [4.268, 12.854, 1.068], [11.768, 13.357, 13.739], [13.182, 7.258, 10.585], [2.731, 2.072, 0.642], [11.636, 10.831, 2.041], [3.034, 0.145, 11.752], [11.5, 9.109, 5.023], [8.564, 4.251, 13.237], [0.226, 13.951, 7.878], [3.541, 12.272, 9.108], [12.381, 4.165, 3.759], [6.054, 6.873, 10.189], [10.402, 2.152, 1.726], [9.305, 3.229, 4.829], [6.716, 5.869, 3.273], [5.998, 1.708, 13.75], [5.505, 11.155, 13.522], [7.035, 13.863, 12.519], [9.403, 6.202, 10.568], [5.736, 7.492, 1.332], [13.895, 8.942, 13.859], [5.037, 7.541, 12.876], [12.471, 2.148, 6.785], [8.126, 13.831, 10.27], [9.738, 8.47, 7.933], [1.856, 5.778, 12.55], [2.947, 4.329, 4.516], [11.857, 13.294, 10.751], [1.009, 4.401, 1.657], [6.662, 13.858, 6.923]], "S": [[7.631, 9.013, 7.296], [10.13, 6.514, 7.018], [5.082, 12.903, 11.797], [13.287, 5.603, 2.355], [2.871, 8.23, 12.274], [12.937, 12.563, 1.386], [3.267, 12.464, 3.09], [12.986, 7.506, 5.269], [1.53, 3.02, 3.426], [9.944, 0.506, 0.289], [13.195, 0.221, 5.92], [7.69, 5.796, 9.172], [8.693, 1.867, 3.179], [8.41, 2.933, 11.512], [1.257, 6.436, 9.715], [0.65, 3.056, 13.968], [2.045, 6.345, 4.728], [9.642, 11.73, 2.53], [6.35, 8.705, 11.461], [5.968, 0.763, 5.015], [5.747, 7.171, 4.922], [10.326, 4.979, 3.95], [8.739, 6.392, 12.702], [5.398, 0.739, 1.636], [12.769, 10.564, 3.93], [13.532, 9.557, 11.514], [8.576, 12.746, 6.589], [7.586, 12.16, 13.782]], "Se": [[7.518, 9.053, 0.873], [3.754, 8.785, 2.132], [11.132, 10.187, 7.109], [13.379, 4.216, 5.964], [6.771, 3.781, 0.633], [2.798, 5.752, 1.024], [4.091, 2.337, 12.415], [5.309, 11.835, 7.205], [8.115, 11.45, 10.06], [3.686, 3.446, 6.581], [11.485, 9.033, 0.573], [10.019, 8.484, 10.285], [7.472, 4.222, 6.022], [6.676, 1.156, 8.867], [2.182, 13.616, 0.025], [13.204, 12.116, 9.138], [10.651, 4.102, 0.374], [13.516, 6.573, 13.057], [9.49, 8.236, 4.019], [2.001, 10.072, 8.934], [5.09, 5.433, 11.785], [10.798, 11.807, 12.229], [11.214, 4.75, 10.189], [13.606, 2.007, 8.889], [10.304, 0.694, 9.628], [4.528, 7.477, 8.502], [13.232, 0.477, 12.248], [2.406, 13.437, 7.235], [4.939, 3.957, 3.193], [3.14, 9.753, 5.466], [12.392, 1.902, 2.999], [6.628, 11.241, 4.05], [10.12, 2.252, 6.836]]}}, "structure_relaxed_by_dft": {"cubic_cell_side_angstrom": 14.16, "positions_angstrom": {"Ge": [[3.851, 7.893, 4.483], [2.725, 8.111, 10.009], [0.931, 11.288, 10.99], [12.521, 6.38, 7.407], [4.559, 10.82, 3.714], [7.647, 11.101, 8.213], [10.898, 2.75, 11.738], [8.448, 10.071, 2.931], [5.561, 2.548, 4.53], [4.329, 13.042, 1.092], [11.997, 13.413, 13.914], [13.223, 7.458, 10.37], [2.803, 2.257, 0.648], [11.766, 10.868, 2.089], [3.127, 0.256, 11.905], [11.569, 9.099, 5.117], [8.687, 4.233, 13.433], [0.231, 14.131, 8.019], [3.531, 12.238, 9.425], [12.469, 4.113, 3.718], [6.049, 6.913, 10.359], [10.581, 2.07, 1.703], [9.319, 3.161, 4.788], [6.817, 5.84, 3.546], [6.08, 1.77, 13.938], [5.628, 11.351, 13.686], [7.118, 14.074, 12.699], [9.412, 6.227, 10.735], [5.936, 7.635, 1.324], [13.96, 8.949, 13.811], [5.016, 7.77, 13.036], [12.511, 2.086, 6.774], [8.254, 13.904, 10.497], [9.838, 8.48, 8.1], [1.696, 5.922, 12.666], [3.115, 4.587, 4.407], [11.994, 13.434, 10.897], [0.939, 4.688, 1.594], [6.813, 13.82, 7.191]], "S": [[7.694, 8.985, 7.61], [10.166, 6.521, 7.176], [5.172, 13.103, 11.929], [13.257, 5.675, 2.366], [2.839, 8.427, 12.275], [13.11, 12.607, 1.463], [3.385, 12.592, 3.121], [13.069, 7.521, 5.466], [1.615, 3.327, 3.264], [10.154, 0.426, 0.253], [13.386, 0.163, 6.02], [7.685, 5.795, 9.355], [8.925, 1.67, 3.158], [8.537, 2.922, 11.692], [1.194, 6.616, 9.603], [0.781, 3.327, 13.988], [2.139, 6.552, 4.882], [9.797, 11.814, 2.577], [6.417, 8.779, 11.551], [6.21, 0.412, 5.274], [5.91, 7.382, 5.046], [10.41, 4.904, 3.966], [8.811, 6.391, 12.895], [5.437, 0.795, 1.681], [12.885, 10.51, 3.986], [13.568, 9.66, 11.453], [8.708, 12.619, 6.975], [7.653, 12.417, 14.055]], "Se": [[7.656, 9.315, 0.83], [3.949, 8.965, 2.234], [11.214, 10.191, 7.228], [13.505, 4.068, 5.893], [6.984, 3.738, 0.787], [2.177, 6.545, 0.92], [4.211, 2.432, 12.539], [5.399, 11.813, 7.606], [8.243, 11.503, 10.447], [3.854, 3.335, 6.203], [11.575, 9.161, 0.512], [10.063, 8.508, 10.474], [7.316, 4.087, 5.627], [6.839, 1.066, 9.089], [2.251, 13.885, 0.056], [13.322, 12.277, 9.24], [10.805, 4.06, 0.373], [13.39, 6.669, 12.822], [9.571, 8.284, 4.05], [1.979, 10.17, 8.934], [5.077, 5.582, 12.046], [11.002, 11.89, 12.384], [11.243, 4.802, 10.312], [13.561, 2.035, 8.942], [10.391, 0.658, 9.793], [4.551, 7.514, 8.626], [13.447, 0.404, 12.399], [2.476, 13.651, 7.599], [4.7, 4.849, 2.703], [3.328, 9.926, 5.555], [12.626, 1.882, 2.894], [6.819, 11.419, 4.071], [10.147, 2.191, 6.82]]}}, "run_times": ["melt and quench on a learned NEP in LAMMPS, and an anneal on PET-MAD-S 1.6, 6 runs (100 atoms): 752 to 853 s each on 4 vCPUs (Intel Xeon).", "r²SCAN+rVV10 relaxation in VASP, 6 runs (100 atoms): 675 to 4,559 s each on 16 vCPUs (AMD EPYC, Intel Xeon).", "r²SCAN response to a field in VASP, 4 runs (100 atoms): 1,531 to 2,299 s each on 16 vCPUs (AMD EPYC).", "r²SCAN+rVV10 force constants in VASP, 4 runs (100 atoms): 506 to 708 s each on 16 vCPUs (AMD EPYC).", "r²SCAN+rVV10 elastic constants in VASP, 4 runs (100 atoms): 694 to 2,255 s each on 16 vCPUs (AMD EPYC).", "HSE06 levels in VASP, 4 runs (100 atoms): 159 to 195 s each on 16 vCPUs (AMD EPYC, Intel Xeon).", "r²SCAN optical spectrum in VASP, 4 runs (100 atoms): 378 to 766 s each on 16 vCPUs (AMD EPYC, Intel Xeon).", "r²SCAN+rVV10 elastic constants in VASP, with no result, 2 runs: 1,017 to 1,359 s each on 16 vCPUs (AMD EPYC)."]}